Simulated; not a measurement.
{"material": "amorphous Zn₆₃Sn₂₆In₁₁ oxide", "nominal_atomic_percent": {"In": 4.75, "O": 56.8, "Sn": 11.23, "Zn": 27.21}, "how_its_cells_were_made": "The learned potential PET-MAD-S 1.6 cooled 6 melts of about 100 atoms (starting temperature 3200 to 4000 K) at 71 to 88 K/ps, with its pressure corrected to DFT's, to 45% of their starting temperature, and then to 300 K in a few ps. VASP, in r²SCAN+rVV10 without spin, then relaxed each glass's atoms and volume at 0 K. Springs kept the hot anions from pairing. So fast a quench leaves more disorder than a real glass has, and the composition may really crystallise or unmix.", "cell": "Number 5 of 6. One cell's values scatter about the glass's.", "atoms_in_the_cell": {"In": 6, "O": 58, "Sn": 11, "Zn": 27}, "structure": {"method": "A learned potential's quench, last relaxed in r²SCAN+rVV10 by our DFT code.", "cubic_cell_side_angstrom": 10.797, "positions_angstrom": {"In": [[8.42, 6.03, 4.99], [3.35, 10.37, 5.26], [7.9, 8.97, 10.51], [0.08, 5.28, 6.68], [7.37, 0.98, 2.58], [1.11, 2.45, 3.61]], "O": [[7.76, 1.24, 4.67], [4.23, 4.26, 3.28], [1.95, 5.9, 7.38], [7.98, 7.79, 8.73], [6.57, 10.15, 1.42], [4.89, 3.37, 5.87], [3.73, 3.46, 8.46], [8.56, 2.67, 2.53], [2.3, 8.67, 5.99], [6.72, 5.79, 6.25], [0.48, 1.71, 1.76], [8.6, 4.82, 0.68], [1.6, 10.05, 1.1], [9.48, 6.89, 6.54], [7.1, 7.54, 1.11], [0.47, 4.12, 10.65], [5.34, 9.21, 9.68], [0.09, 4.3, 2.72], [0.21, 8.37, 3.04], [2.23, 0.43, 7.03], [9.85, 9.69, 0.09], [4.34, 9.45, 3.57], [5.52, 1.89, 3.23], [9.2, 4.26, 5.81], [2.2, 3.62, 5.02], [10.52, 1.74, 4.94], [5.24, 8.47, 6.69], [5.16, 0.26, 5.99], [4.81, 0.97, 8.81], [1.27, 1.43, 9.66], [10.67, 9.28, 8.31], [5.77, 4.72, 1.02], [9.98, 1.32, 7.99], [9.23, 2.4, 10.37], [2.19, 5.99, 2.3], [5.6, 6.58, 3.13], [7.21, 4.63, 3.78], [0.01, 6.86, 0.56], [2.26, 8.59, 9.43], [6.32, 2.08, 0.54], [0.65, 6.2, 4.68], [3.79, 5.82, 5.55], [6.53, 4.27, 9.01], [9.93, 9.28, 5.46], [4.21, 8.15, 1.24], [9.67, 4.69, 8.51], [7.65, 10.03, 6.95], [7.4, 0.05, 9.66], [3.03, 3.09, 1.02], [8.93, 6.58, 3.03], [7.2, 8.67, 4.0], [4.65, 6.66, 8.5], [9.11, 10.54, 2.85], [3.99, 0.59, 0.92], [2.66, 1.04, 3.92], [1.07, 3.3, 7.39], [3.53, 5.88, 10.72], [7.22, 2.41, 7.25]], "Sn": [[2.94, 4.25, 6.82], [5.83, 8.55, 2.5], [7.3, 5.69, 1.97], [3.95, 7.8, 10.05], [9.12, 8.7, 7.26], [0.2, 6.4, 2.57], [5.47, 5.08, 4.73], [4.87, 2.99, 1.7], [9.97, 3.22, 1.28], [10.72, 2.95, 9.05], [5.59, 0.29, 10.59]], "Zn": [[9.07, 8.67, 3.43], [2.42, 5.38, 4.12], [0.63, 1.45, 6.59], [5.5, 10.08, 7.83], [9.9, 5.71, 10.16], [4.83, 4.97, 9.59], [4.12, 6.12, 1.85], [8.83, 2.93, 4.47], [6.25, 1.82, 5.63], [7.89, 4.27, 7.47], [3.57, 7.33, 6.79], [6.36, 9.57, 5.43], [3.93, 2.44, 4.36], [1.7, 9.41, 7.74], [8.07, 0.88, 8.02], [10.68, 10.46, 1.83], [2.93, 1.47, 8.58], [0.79, 8.57, 10.8], [3.23, 9.91, 2.05], [6.37, 7.18, 7.71], [9.37, 0.18, 4.81], [0.73, 8.18, 4.96], [2.11, 4.75, 0.64], [5.55, 2.71, 8.15], [7.48, 3.41, 10.44], [10.49, 0.08, 9.5], [2.14, 1.28, 0.65]]}}, "density": {"method": "The volume that VASP's r²SCAN+rVV10 gave after the learned potential's quench.", "known_error": "It was 4% from the measured density (root mean square) in 45 oxide glasses and dense films.", "g_per_cm3": 6.19}, "thermal_conductivity": {"method": "Calculated by the harmonic theory of Allen and Feldman, in r²SCAN+rVV10 without spin, by our plane-wave PAW DFT code. That relaxed the cell's atoms again at its volume, to 0.003 eV/Å, and found its force constants by perturbation theory, at 500 eV and Γ. They were interpolated to 4×4×4 wavevectors, with the long-ranged forces of the Born charges. A mode's diffusivity sums its couplings to the others by the heat flux, and we gave that sum's delta function a Gaussian's standard deviation of 0.95 meV, which is four spacings of the lower half of the modes. The modes have Bose–Einstein statistics, and the structure is frozen at every temperature. Anharmonicity, the long free paths of sound waves, any electrons' heat and a film's interfaces are left out.", "known_error": "It usually reads low, and it failed its check on films. For about 55 bulk oxide glasses at room temperature, it gave a median 0.8 of the measured value, and 0.65 to 1.1 for eight in ten. About a quarter of those were measured as diffusivities, which we multiplied by our own heat capacities. For 19 oxide and nitride films the median was 0.8 too, but that range was 0.5 to 1.6, and it predicted the changes between one laboratory's films no better than assuming none. In–Zn and In–Ga–Zn oxides read 0.45 to 0.75, and no oxide of Hf or Zr could be checked. Other temperatures are nearly unchecked, and the cold values can be much lower still, as Si₃N₄'s was at 100 K.", "at_300_k_w_per_m_k": 0.842, "along_x_y_and_z_at_300_k_w_per_m_k": [0.928, 0.743, 0.855], "by_temperature_w_per_m_k": {"100 K": 0.479, "150 K": 0.626, "200 K": 0.726, "250 K": 0.795, "300 K": 0.842, "400 K": 0.899, "500 K": 0.929, "600 K": 0.947}}, "dielectric_response": {"method": "Perturbation theory in r²SCAN+rVV10 by our DFT code, on a shifted 2×2×2 mesh, with the ions' part from the harmonic modes at Γ. One soft mode can dominate that part in a cell.", "known_error": "These weren't themselves checked against measurements. In 356 oxide cells both constants were a median 2% above those of a method in VASP, whose static constant erred by about 25% against measured oxides. That one was 1.6 to 1.8 times too high for five of nine films with much La or Zr, and only 0.4 to 0.6 of the four highest measured constants, those of Nb₂O₅, SrTa₂O₆, LaLuO₃ and a bismuth borate.", "electronic_dielectric_constant": 4.32, "static_dielectric_constant": 14.2, "mean_born_charges_e": {"In": 3.24, "O": -2.08, "Sn": 3.92, "Zn": 2.16}}, "run_times": ["r²SCAN+rVV10 relaxation, perturbation theory with a field and Allen–Feldman sums in our DFT code (102 atoms): 707 s on 16 vCPUs (AMD EPYC)."]}